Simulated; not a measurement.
{"material": "amorphous SiO₂/largely crystalline HfO₂ with an oxide layer of 75% Sr and 25% Sc", "family": "dipole layers between amorphous silica and largely crystalline hafnia", "design": {"dopant": "Sc", "codopant": "Sr", "share": 75}, "added_cations_1e14_per_cm2": {"Sc": 1.81, "Sr": 5.44}, "method": "Learned potentials made this structure. NEP89 quenched the two films, and PET-MAD relaxed them, and then, with every mass set to 25 u, melted the middle of the stack at 5000 K, held it at 3200 K for 4.5 ps, cooled it to 1400 K in 9 ps and then to 100 K, and relaxed it. r²SCAN at 500 eV (PAW, Γ point, dipole correction) then relaxed it for up to 12 steps, towards 0.12 eV/Å. Atoms tagged 0 stayed where the potentials put them, and those tagged 2 moved as one body. The undoped stacks' and crystalline oxides' values were calculated beforehand in the DFT code, with the same PAW files. A threshold shift is the vacuum step of a blank, which is the same stack with a layer of HfO₂, less this stack's.", "check_against_measurements": "This method missed its check: for six elements, differences between mean shifts were 0.32 V off, where 0.25 was allowed and predicting no change gives 0.44. That supports a large change's direction, and not its size. The other quantities are unchecked. Measured with Sc alone, in other stacks: −0.05 V for a whole film of its oxide, with fixed charge taken out (Adachi et al., ECS Transactions 11(4), 157, 2007). Measured with Sr alone, in other stacks: the most negative of five caps of unknown dose (Kirsch et al., Applied Physics Letters, 2008), whose shifts were 0.25 to 0.6 V in size (Sivasubramani et al., VLSI Symposium 2007).", "limits": "There is no silicon channel, gate metal or fixed charge, and the layer was put at the interface by hand. The potentials have no explicit long-range electrostatics. PET-MAD's energies favour large dipoles more than r²SCAN's do, so it probably exaggerates differences between layers. The slab's free faces can set its gap. The melt's height is fixed by an assumed volume for each oxide, which the added thickness mostly repeats.", "note": "This is one small glass. Its step scatters from glass to glass by 0.6 to 1.2 V, depending on the layer, so only the mean of many is a prediction. A state's shares are as the DFT code divides it among the atoms, and another division would give other shares.", "zero_of_the_shifts": "The blank only adds HfO₂ to HfO₂, which should shift nothing, yet its vacuum step lies 0.26 ± 0.05 V from that of the stack with no layer, for an unknown cause. So the zero of these shifts is unsure by about that much, and those from the blank were mostly more negative than the measured ones.", "threshold_shift_of_all_cells_V": {"mean": -0.955, "standard_error": 0.077, "cells": 127, "mean_from_the_stack_with_no_layer": -0.691}, "r2SCAN": {"vacuum_step_hafnia_less_silica_eV": 0.362, "slab_gap_eV": 3.501, "highest_filled_state_shares": {"O": 0.95, "Si": 0.0, "Hf": 0.04, "Sr": 0.0, "Sc": 0.02}, "lowest_empty_state_shares": {"O": 0.68, "Si": 0.22, "Hf": 0.0, "Sr": 0.08, "Sc": 0.0}, "threshold_shift_V": -1.823, "largest_force_left_eV_per_angstrom": 0.115, "dopants": {"Sc": {"effective_coordination_number": 4.79, "oxygen_bond_angstrom": 2.061, "share_of_its_oxygens_on_Si": 0.22, "share_of_its_oxygens_on_Hf": 0.67}, "Sr": {"effective_coordination_number": 4.92, "oxygen_bond_angstrom": 2.488, "share_of_its_oxygens_on_Si": 0.55, "share_of_its_oxygens_on_Hf": 0.45}}, "Si_O_Si_bridges": 42, "oxygens_on_one_Si": 11, "O_O_bonds": 0}, "structure_from_the_learned_potentials": {"cell_angstrom": [10.5, 10.5, 29.0], "elements": "O Si O O O O O O O O O O O Si Si Si O O Si Si O O O O Si Si O Si Si O Si O Si O O O O Si O Si Si O O O Si O O O O O Si O O O O O O O Si O Si O Si O O Si Si Si Si O O O Hf O O Hf Hf O O O O O O O O O O O O Hf O O O Hf O Hf O O O O O O Hf O Hf O O Hf Hf Hf O O Hf O O O Hf Hf O O O O Hf O Hf Hf O Hf O Hf O Hf O O Hf Hf O O O Hf O O O Hf Sr Sr O Sc O Sr O O O O Sr Sr O O O Sr Sc", "tags": "01100111000100001100110111110001100100111000001010010110000111100011001111121122222111212221111211212221112211212222112211212122112221122211121211111111111111111", "positions_angstrom": [[9.02, 7.674, 6.137], [8.281, 5.787, 13.349], [3.353, 6.97, 10.825], [6.569, 7.898, 8.746], [5.704, 0.952, 7.788], [2.857, 9.026, 12.558], [7.136, 8.978, 10.867], [2.371, 1.983, 9.56], [7.184, 9.766, 6.199], [5.627, 4.313, 5.57], [6.888, 3.154, 7.455], [1.178, 3.656, 11.497], [9.786, 10.264, 6.096], [10.114, 6.482, 6.475], [3.222, 9.884, 6.417], [6.782, 3.162, 5.827], [9.536, 5.564, 12.124], [10.088, 8.205, 12.574], [4.653, 4.762, 6.836], [9.652, 3.538, 6.111], [6.031, 6.377, 10.63], [0.843, 6.607, 10.67], [3.261, 10.345, 7.969], [5.651, 2.428, 9.882], [6.46, 7.664, 11.622], [2.21, 6.332, 9.87], [1.941, 10.06, 10.386], [10.026, 7.134, 11.422], [9.175, 4.836, 8.733], [6.327, 1.685, 5.336], [5.993, 0.391, 6.264], [4.126, 0.638, 11.341], [5.503, 5.039, 16.707], [0.166, 2.249, 5.97], [3.303, 5.57, 6.412], [7.329, 4.566, 13.599], [5.41, 5.811, 7.802], [2.508, 6.942, 6.829], [1.813, 0.835, 12.813], [4.863, 2.106, 11.315], [7.932, 8.498, 9.456], [2.224, 7.022, 8.421], [3.272, 8.268, 6.336], [9.987, 6.098, 8.067], [8.67, 9.215, 6.627], [1.891, 0.118, 5.795], [9.009, 7.513, 10.19], [4.352, 3.371, 7.673], [5.559, 6.577, 17.367], [10.084, 5.055, 5.664], [0.534, 0.724, 6.499], [9.636, 4.122, 10.086], [1.067, 7.062, 6.117], [4.683, 4.279, 17.92], [7.507, 7.074, 12.705], [8.748, 9.251, 8.249], [8.274, 3.358, 5.255], [9.363, 3.619, 7.694], [5.638, 2.512, 8.261], [3.716, 3.317, 11.326], [2.703, 10.468, 11.83], [5.125, 7.926, 12.455], [10.077, 3.923, 11.622], [4.597, 10.316, 5.696], [0.81, 0.624, 8.128], [6.348, 6.304, 9.002], [2.362, 3.368, 10.422], [3.51, 7.574, 12.354], [2.168, 0.381, 9.018], [7.698, 5.417, 8.997], [5.672, 2.392, 12.634], [2.43, 4.746, 9.552], [0.497, 7.728, 18.174], [9.116, 6.774, 18.091], [7.578, 8.862, 19.805], [2.094, 0.796, 23.312], [2.054, 10.326, 19.628], [9.194, 3.851, 18.068], [3.843, 7.194, 23.744], [3.843, 10.001, 23.685], [7.342, 10.003, 23.692], [7.345, 1.945, 23.743], [3.844, 4.752, 23.69], [7.334, 0.922, 19.827], [7.21, 3.659, 19.956], [3.968, 6.276, 19.869], [9.084, 4.798, 21.736], [2.288, 8.996, 18.062], [9.093, 7.52, 21.928], [9.093, 0.798, 23.315], [5.592, 10.046, 21.731], [1.954, 1.158, 18.03], [7.993, 8.595, 16.316], [5.579, 10.486, 19.593], [0.438, 6.193, 19.645], [2.094, 6.046, 23.317], [7.154, 6.163, 19.494], [7.665, 1.674, 16.22], [9.083, 10.047, 21.73], [0.622, 7.524, 16.137], [7.342, 4.754, 23.698], [5.593, 4.798, 21.735], [5.595, 0.797, 23.316], [5.591, 1.601, 18.134], [5.52, 4.982, 19.709], [3.828, 8.932, 20.137], [3.844, 1.942, 23.742], [0.344, 3.383, 22.216], [0.352, 2.426, 18.388], [2.138, 5.037, 19.567], [2.091, 4.794, 21.734], [9.091, 1.313, 18.295], [3.846, 8.632, 22.214], [2.094, 2.268, 21.925], [5.594, 7.519, 21.931], [2.091, 10.043, 21.729], [3.887, 7.778, 18.506], [9.098, 5.227, 19.518], [0.342, 10.002, 23.682], [0.345, 7.194, 23.742], [0.385, 0.989, 19.963], [0.4, 8.873, 20.09], [0.344, 8.631, 22.212], [0.04, 1.977, 16.306], [7.344, 3.388, 22.219], [9.199, 10.294, 19.664], [7.345, 7.196, 23.745], [3.844, 3.383, 22.216], [0.373, 3.715, 20.08], [7.422, 2.427, 18.256], [0.346, 1.943, 23.741], [9.092, 6.048, 23.32], [5.596, 2.27, 21.93], [6.867, 4.174, 16.749], [7.314, 7.786, 18.04], [5.595, 6.047, 23.32], [9.094, 2.271, 21.928], [0.343, 4.752, 23.688], [5.521, 9.034, 18.151], [3.647, 2.367, 18.096], [3.796, 3.646, 20.109], [2.094, 7.517, 21.927], [1.963, 3.763, 17.995], [7.343, 8.637, 22.216], [1.842, 0.562, 15.559], [5.051, 4.893, 12.879], [4.699, 4.928, 15.328], [9.12, 0.343, 16.421], [3.11, 6.478, 13.422], [2.287, 5.741, 15.625], [9.475, 2.866, 12.608], [3.673, 2.002, 16.158], [9.867, 9.479, 17.891], [3.79, 0.933, 19.71], [5.708, 2.32, 15.059], [8.966, 3.718, 15.499], [9.165, 6.128, 14.628], [2.352, 6.466, 17.949], [9.984, 10.077, 14.797], [9.985, 0.366, 12.584], [9.57, 8.095, 15.094]]}, "structure_after_r2SCAN": {"cell_angstrom": [10.5, 10.5, 29.0], "elements": "O Si O O O O O O O O O O O Si Si Si O O Si Si O O O O Si Si O Si Si O Si O Si O O O O Si O Si Si O O O Si O O O O O Si O O O O O O O Si O Si O Si O O Si Si Si Si O O O Hf O O Hf Hf O O O O O O O O O O O O Hf O O O Hf O Hf O O O O O O Hf O Hf O O Hf Hf Hf O O Hf O O O Hf Hf O O O O Hf O Hf Hf O Hf O Hf O Hf O O Hf Hf O O O Hf O O O Hf Sr Sr O Sc O Sr O O O O Sr Sr O O O Sr Sc", "tags": "01100111000100001100110111110001100100111000001010010110000111100011001111121122222111212221111211212221112211212222112211212122112221122211121211111111111111111", "positions_angstrom": [[9.02, 7.674, 6.137], [8.379, 5.843, 13.324], [3.432, 7.074, 10.747], [6.569, 7.898, 8.746], [5.704, 0.952, 7.788], [2.914, 9.023, 12.54], [7.188, 8.992, 10.84], [2.385, 1.987, 9.536], [7.184, 9.766, 6.199], [5.627, 4.313, 5.57], [6.888, 3.154, 7.455], [1.245, 3.729, 11.446], [9.786, 10.264, 6.096], [10.114, 6.482, 6.475], [3.222, 9.884, 6.417], [6.782, 3.162, 5.827], [9.629, 5.603, 12.077], [10.218, 8.222, 12.506], [4.653, 4.762, 6.836], [9.652, 3.538, 6.111], [6.063, 6.39, 10.632], [0.914, 6.575, 10.63], [3.261, 10.345, 7.969], [5.709, 2.453, 9.858], [6.512, 7.692, 11.616], [2.303, 6.337, 9.868], [1.974, 10.05, 10.375], [10.111, 7.139, 11.372], [9.175, 4.836, 8.733], [6.327, 1.685, 5.336], [5.993, 0.391, 6.264], [4.273, 0.544, 11.201], [6.068, 5.192, 16.44], [0.166, 2.249, 5.97], [3.303, 5.57, 6.412], [7.515, 4.549, 13.452], [5.41, 5.811, 7.802], [2.508, 6.942, 6.829], [2.065, 0.953, 12.691], [4.954, 2.035, 11.279], [7.953, 8.482, 9.453], [2.224, 7.022, 8.421], [3.272, 8.268, 6.336], [9.987, 6.098, 8.067], [8.67, 9.215, 6.627], [1.891, 0.118, 5.795], [9.065, 7.515, 10.159], [4.352, 3.371, 7.673], [6.174, 6.733, 17.069], [10.084, 5.055, 5.664], [0.534, 0.724, 6.499], [9.644, 4.114, 10.074], [1.067, 7.062, 6.117], [5.243, 4.448, 17.653], [7.577, 7.101, 12.663], [8.748, 9.251, 8.249], [8.274, 3.358, 5.255], [9.363, 3.619, 7.694], [5.638, 2.512, 8.261], [3.778, 3.213, 11.339], [2.845, 10.448, 11.765], [5.19, 8.007, 12.432], [10.145, 3.974, 11.599], [4.597, 10.316, 5.696], [0.81, 0.624, 8.128], [6.348, 6.304, 9.002], [2.445, 3.36, 10.426], [3.599, 7.577, 12.313], [2.168, 0.381, 9.018], [7.698, 5.417, 8.997], [5.834, 2.32, 12.539], [2.606, 4.758, 9.581], [1.09, 7.828, 17.906], [9.686, 6.922, 17.847], [8.161, 9.015, 19.532], [2.707, 0.939, 23.025], [2.655, 10.454, 19.345], [9.789, 3.988, 17.779], [4.456, 7.338, 23.457], [4.456, 10.145, 23.398], [7.954, 10.147, 23.405], [7.957, 2.088, 23.456], [4.456, 4.896, 23.403], [7.926, 1.069, 19.545], [7.831, 3.813, 19.668], [4.588, 6.429, 19.585], [9.696, 4.942, 21.449], [2.888, 9.138, 17.742], [9.705, 7.663, 21.642], [9.705, 0.941, 23.028], [6.204, 10.19, 21.444], [2.552, 1.309, 17.775], [8.548, 8.81, 16.074], [6.173, 10.626, 19.315], [1.018, 6.32, 19.375], [2.706, 6.19, 23.03], [7.732, 6.314, 19.222], [8.276, 1.785, 15.969], [9.695, 10.191, 21.444], [1.113, 7.461, 15.89], [7.954, 4.898, 23.411], [6.205, 4.942, 21.448], [6.207, 0.94, 23.029], [6.179, 1.748, 17.826], [6.118, 5.132, 19.439], [4.427, 9.079, 19.838], [4.456, 2.086, 23.455], [0.957, 3.526, 21.93], [0.941, 2.557, 18.126], [2.735, 5.182, 19.311], [2.704, 4.938, 21.447], [9.694, 1.436, 18.03], [4.458, 8.776, 21.927], [2.707, 2.411, 21.638], [6.206, 7.663, 21.644], [2.703, 10.186, 21.442], [4.485, 7.929, 18.214], [9.676, 5.36, 19.244], [0.954, 10.145, 23.395], [0.957, 7.338, 23.455], [0.986, 1.124, 19.694], [1.02, 9.01, 19.804], [0.957, 8.775, 21.926], [0.634, 2.099, 16.038], [7.956, 3.531, 21.932], [9.811, 10.423, 19.393], [7.958, 7.339, 23.458], [4.457, 3.527, 21.929], [0.977, 3.851, 19.796], [8.023, 2.548, 18.008], [0.958, 2.086, 23.454], [9.705, 6.192, 23.033], [6.208, 2.413, 21.644], [7.412, 4.294, 16.478], [7.89, 7.932, 17.788], [6.207, 6.191, 23.034], [9.706, 2.415, 21.642], [0.955, 4.896, 23.401], [6.111, 9.191, 17.861], [4.237, 2.518, 17.85], [4.388, 3.785, 19.819], [2.706, 7.66, 21.64], [2.538, 3.926, 17.71], [7.956, 8.78, 21.93], [2.408, 0.662, 15.357], [5.229, 4.839, 12.75], [5.188, 5.108, 15.11], [9.692, 0.411, 16.191], [3.252, 6.393, 13.288], [2.755, 5.546, 15.59], [9.625, 2.906, 12.618], [4.192, 2.217, 15.895], [10.487, 9.598, 17.624], [4.392, 1.078, 19.44], [6.285, 2.41, 14.903], [9.53, 3.774, 15.263], [9.284, 6.231, 14.556], [2.937, 6.609, 17.719], [10.572, 10.104, 14.606], [10.241, 0.446, 12.508], [10.073, 8.135, 14.882]]}, "run_times": ["melt and quench of 2 cells with the learned potential PET-MAD, 64 runs (161 atoms): 1,983 to 5,101 s each on 4 vCPUs (AMD EPYC, Intel Xeon).", "r²SCAN relaxation, 127 runs (161 atoms): 94 to 748 s each on 16 vCPUs (AMD EPYC, Intel Xeon).", "HSE06 single point, 4 runs (161 atoms): 388 to 964 s each on 16 vCPUs (AMD EPYC, Intel Xeon)."]}